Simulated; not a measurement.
{"formula": "YAg2CuF8", "space_group": "P-1", "property": "surface energy and work function", "of": {"face": "(0 0 1)", "termination": "half a plane of Cu, with F at 0.26 Å beneath it as cut"}, "method": {"name": "r²SCAN on a slab", "program": "dft", "known_error": "In our r²SCAN tests on four faces of Fe and Ni, work functions were 0.25 to 1.0 eV too low, and Fe's mean surface energy matched measurement; other magnets' are untested."}, "notes": ["The slab was started in the crystal's magnetic order, and no other was tried at the face.", "The surface stress is rough: in our test on one face of a metal, it went from 0.8 to 1.9 N/m with the mesh and the thickness.", "The moments are sizes, for each element's outermost atoms, however deep those lie. Each is within a sphere whose radius is about 0.4 of its atom's shortest bond, so a change in that bond at the face changes the value by that alone.", "The cut leaves half of one plane on each side, and a face that ends in a whole plane can have very different values.", "The slab is bare and stoichiometric. A learned potential (PET-OMat) chose its cut and starting positions, from which r²SCAN relaxed it, with its middle held. A reconstruction may have been missed, and no other thickness was tried.", "The remaining notes are on the crystal's structure and ground state.", "Without a U, r²SCAN can turn an insulating oxide or halide with moments into a metal.", "r²SCAN can give a metal moments that are too large, or that the real one lacks, and can choose the wrong order."], "caution": "Some of these results are doubtful; see the notes after them.", "values": {"surface_energy_J_per_m2": 0.64, "work_function_eV": 7.17, "tensile_surface_stress_averaged_over_directions_N_per_m": 0.4, "outer_atoms_move_out_from_slab_middle_A": {"Cu": -0.31}, "moment_within_spheres_of_topmost_atoms_μB": {"Cu": 0.69, "Ag": 0.34}, "their_moment_within_spheres_in_the_crystal_μB": {"Cu": 0.71, "Ag": 0.31}}, "structure": {"cell": {"a": 3.895, "b": 5.316, "c": 7.86, "alpha": 87.85, "beta": 89.47, "gamma": 87.26}, "sites": [["Ag", "2i", 0.4775, 0.4789, 0.2683], ["Y", "1a", 0, 0, 0], ["Cu", "1b", 0, 0, 0.5], ["F", "2i", 0.02, 0.1332, 0.277], ["F", "2i", 0.0216, 0.3374, 0.8281], ["F", "2i", 0.3764, 0.761, 0.4673], ["F", "2i", 0.4995, 0.7859, 0.9454]], "relaxed_in": "r²SCAN", "starting_structure": "a calculated one from the Alexandria database", "slab": {"atoms": 48, "thickness_A": 15.7, "surface_cell": {"a": 6.44, "b": 6.74, "gamma": 107.6}}}, "ground_state": {"method": "r²SCAN", "program": "dft", "energy_above_hull_meV_per_atom": 68, "magnetic_order": "ferrimagnetic"}, "notes_on_the_results": {"notes": ["Relaxing forms new Cu–F bonds of 1.82 Å in place of severed ones.", "It moves F atoms by up to 1.2 Å, so the values are of a face that has rearranged, and may no longer end as it was cut.", "The cut breaks 9.7 Ag–F (2.45 Å) and 9.7 Cu–F (1.87 to 1.92 Å) bonds per nm², for the two new faces together.", "Another cut of this face gives 0.55 J/m², as the mean of its two sides.", "Another cut of this face, which the learned potential puts about as low or lower, wasn't calculated to the end or failed a check.", "The remaining notes are on the crystal's structure and ground state.", "The ground state's Fermi level lies about 0.2 eV below a gap of about 1.1 eV, with 1 hole between them for every 12 atoms."]}, "run_times": {"this_property": ["The learned potential PET-OMat, first guess at the structure, which DFT may not use (12 atoms): 9 s on 4 vCPUs (Intel Xeon).", "The learned potential PET-OMat, screening and relaxations of candidate slabs, 3 runs (at most 96 atoms): from 2.3 min (1 face) to 7.6 min (13 faces) on 16 vCPUs, summing to 13 min.", "r²SCAN relaxation in a fixed cell, 6 runs (spin-polarised, cell with vacuum): from 4.8 min (48 atoms, 30 k-points, 7 steps) to 13 min (48 atoms, 36 k-points, 13 steps) on 16 vCPUs (Intel Xeon), summing to 49 min.", "r²SCAN single point, 10 runs (spin-polarised): from 1.7 min (12 atoms, 1,323 k-points) to 8.0 min (48 atoms, 81 k-points, cell with vacuum) on 16 vCPUs (Intel Xeon), summing to 45 min.", "Together these used 29 vCPU-hours.", "These runs were for 6 cuts of its faces together."]}}